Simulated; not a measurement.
{"formula": "C9H19O5P", "space_group": "P-1", "property": "refractive index and optical absorption", "method": {"name": "r²SCAN+rVV10 by independent particles, moved to HSE06's gap, without excitons, local fields, phonons or spin–orbit coupling", "program": "dft", "known_error": "In our tests on three crystals of molecules or rare-gas atoms the refractive index was 6 to 9% too high, partly because their relaxed cells are denser than the measured ones."}, "notes": ["The onsets rest on HSE06's gap, which is too narrow in such crystals, and leave out excitons, which lower a real edge and so take back much of that error, or reverse it. In our two tests, that gap lay 0.3 and 0.4 eV above the measured edge of absorption.", "The remaining notes are on the crystal's structure and ground state.", "In a crystal of molecules, the gap in r²SCAN+rVV10 was typically 35 to 45% narrower than by G₀W₀ in our tests."], "structure": {"cell": {"a": 6.324, "b": 8.035, "c": 11.1, "alpha": 69.11, "beta": 76.87, "gamma": 82.61}, "sites": [["C", "2i", 0.0224, 0.4053, 0.3334], ["C", "2i", 0.0345, 0.222, 0.438], ["C", "2i", 0.2302, 0.4422, 0.2284], ["C", "2i", 0.2259, 0.2034, 0.5047], ["C", "2i", 0.4278, 0.9154, 0.2108], ["C", "2i", 0.4362, 0.4081, 0.2888], ["C", "2i", 0.4373, 0.232, 0.4032], ["C", "2i", 0.4588, 0.7362, 0.1911], ["C", "2i", 0.4566, 0.5762, 0.3195], ["H", "2i", -0.0068, 0.5081, 0.3794], ["H", "2i", 0.0419, 0.1926, 0.16], ["H", "2i", 0.0273, 0.993, 0.8396], ["H", "2i", 0.0509, 0.1191, 0.3927], ["H", "2i", 0.1181, 0.7994, 0.4897], ["H", "2i", 0.1127, 0.5804, 0.7166], ["H", "2i", 0.2023, 0.3004, 0.556], ["H", "2i", 0.2091, 0.7818, 0.9163], ["H", "2i", 0.2326, 0.0722, 0.5804], ["H", "2i", 0.2234, 0.2516, 0.874], ["H", "2i", 0.2778, 0.9246, 0.2804], ["H", "2i", 0.3632, 0.3419, 0.0856], ["H", "2i", 0.3195, 0.595, 0.395], ["H", "2i", 0.395, 0.4301, 0.6439], ["H", "2i", 0.4227, 0.0238, 0.1179], ["H", "2i", 0.4243, 0.7752, 0.5508], ["H", "2i", 0.425, 0.5971, 0.7897], ["H", "2i", 0.4356, 0.0668, 0.7504], ["H", "2i", 0.4659, 0.123, 0.3631], ["P", "2i", 0.2345, 0.6853, 0.1299], ["O", "2i", 0.0255, 0.7899, 0.1586], ["O", "2i", 0.0825, 0.8771, 0.8295], ["O", "2i", 0.2302, 0.3339, 0.1514], ["O", "2i", 0.3152, 0.702, 0.9832], ["O", "2i", 0.3496, 0.2729, 0.9034]], "relaxed_in": "r²SCAN+rVV10", "starting_structure": "a measured one from the Crystallography Open Database"}, "values": {"refractive_index_at_long_wavelengths": 1.63, "electronic_permittivity": 2.65, "refractive_index_at_589_nm": 1.64, "refractive_index_at_589_nm_by_polarisation": {"at 57° from c": 1.63, "at 33° from b": 1.64, "at 22° from a": 1.65}, "birefringence_at_long_wavelengths": 0.023, "birefringence_at_589_nm": 0.023, "abbe_number": 70, "onset_of_direct_absorption_at_1_per_μm_eV": 6.97, "onset_above_band_gap_eV": 0.47, "onset_of_direct_absorption_at_10_per_μm_eV": 8.37, "direct_absorption_at_589_nm_per_μm": 0, "efficiency_of_an_ideal_solar_cell_0.5_μm_thick_by_direct_absorption_percent": 0.0}, "ground_state": {"method": "r²SCAN+rVV10", "program": "dft", "energy_above_hull_meV_per_atom": 111, "magnetic_order": "none"}, "notes_on_the_results": {"notes": ["Every transition is moved up by 1.16 eV, which makes the least direct gap 6.76 eV, as in HSE06. The band gap in HSE06 is 6.50 eV, and without phonons nothing is absorbed between the two.", "The transition across r²SCAN+rVV10's least direct gap, at Γ, is weak: its Kane energy 2|p|²/m is 0.09 eV, as a mean over polarisations. The first transition at that point whose mean Kane energy is 1 eV or more lies 1.93 eV higher.", "Some polarisation reaches 1 per μm at 6.88 eV, and at 7.35 eV all of them do, a spread of 0.47 eV. The first polarisation lies at 47° from b and the last at 36° from c, 68° apart. In between, the strongest absorption falls back to 1.9 per μm, at 7.14 eV.", "Up to 14 eV, the mean ε₂, smoothed by 0.1 eV, has a peak of 3.7 at 12.5 eV.", "The remaining notes are on the crystal's structure and ground state.", "Its volume ends 7% smaller than in the measured structure from which it began. The calculation leaves out thermal and zero-point expansion."]}, "run_times": {"this_property": ["HSE06 single point with band energies (68 atoms, 12 k-points, bands at 6 k-points): 27 s on 16 vCPUs (AMD EPYC).", "r²SCAN+rVV10 single point with independent-particle optics (68 atoms, 40 k-points, 20-point k-mesh for the optics, 239 bands, k·p interpolation between the k-points): 67 s on 16 vCPUs (Intel Xeon).", "r²SCAN+rVV10 single point with independent-particle optics (68 atoms, 40 k-points, 1 k-point for the optics, 107 empty bands): 61 s on 16 vCPUs (Intel Xeon).", "Together these used 41 vCPU-minutes."]}}